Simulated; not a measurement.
{"subject": "A step of wet etching: the Si–Cl bond of Si(SiH₃)₃–Cl, attacked in water by HF, with 1 further water molecule", "context": "The cluster is a free molecule that stands for one site of silicon after a halogen's etch, with no lattice to hold it. The etchant is met in dilute HF. Clusters and etchants are crossed systematically, so this needn't be a workable etch, and one step's rate isn't a film's etch rate.", "cluster_smiles": "[SiH3][Si:1]([SiH3])([SiH3])[Cl:2]", "etchant_smiles": "[FH:3]", "numbered_atoms": "1 is the centre, 2 leaves it, and 3 or an atom like it attacks. Protons on N, O, S and halogens are free to move, so the names are of the starting forms.", "total_charge": 0, "method": {"search": "A learned potential (OrbMol-v2), with a correction for the solvent that we fitted to DFT, searched at random for the complexes, intermediates and saddles, with protons passing directly or by way of the other molecules. It kept only paths on which the named etchant breaks the named bond, though a water may bind the centre too, and which leave the cluster's other bonds whole. So an attack by another of the molecules, on another bond or on a capping group may be faster. Most of that search ran on a quicker network that we taught to copy the potential, which then refined the lowest. All structures are closed shells, so no path by way of radicals, or of the solid's own electrons and holes, was searched.", "structures_and_vibrations": "B3LYP-D4 in PySCF, in a C-PCM continuum of water with SMD's radii (but at least 2 Å for metals), then converged the lowest candidates, followed each saddle downhill to both its ends by relaxations in short steps, and gave the vibrations, by differences of its forces. Its basis is def2-SVP on H to F, and def2-TZVP on heavier atoms without the main groups' f functions, with diffuse functions on N, chalcogens and halogens. Every structure, vibration and energy here is from DFT or beyond. ", "energies": "Final energies are single points by PySCF, in the def2-TZVPD basis with density fitting, in SMD's continuum of water at 25 °C, with SMD18's radii for Br and I and at least 2 Å for each metal. Elements past Kr have def2's scalar-relativistic core potentials, and there is no other relativity, no spin–orbit coupling and no counterpoise correction. The second continuum is C-PCM, with 1.2 times the van der Waals radii (1.32 Å for H, and at least 2.4 Å for metals) and no surface tensions. The values in a vacuum are on the same structures. There most ions with two or more negative charges don't bind their last electrons, which only the basis holds in. CCSD(T) is a composite estimate of its basis limit in a vacuum, with ωB97M-V's solvation energy added: Hartree–Fock in quadruple zeta, MP2's correlation extrapolated from triple and quadruple zeta (both by PySCF), and Psi4's DLPNO-CCSD(T) less its local MP2 in triple zeta, with its normal cut-offs, but for a tight one on pairs and looser ones on triples. The bases are jun-cc-pV(n+d)Z for H, B to F and Al to Cl, cc-pwCVnZ for the d block, and aug-cc-pwCVnZ less its highest diffuse shell for the heavier p block, with core potentials from Cu on. The d block's outer cores and the heavier p block's d shells are correlated, and other cores are frozen. On 14 small reactions of ours, the local approximation was 0.014 eV (0.6% of their mean size) from canonical CCSD(T) on average, and at most 0.04 eV (3%), and bound every complex a little too weakly.", "charges_and_bond_orders": "Charges, Wiberg's bond orders (both in intrinsic atomic orbitals) and frontier levels are ωB97M-V's in SMD. Atoms are numbered by their lines in that point's own structure, and angles are in degrees.", "free_energies": "A free energy adds to each method's energy the zero-point and thermal terms of a rigid rotor and harmonic oscillator, with Grimme's free-rotor entropy for soft modes, at 1 mol/L. Each state is the lowest arrangement that was found for it, with no symmetry number or entropy of conformers, so values are for one bond. Changes of conformer and of hydrogen bonds, the moves of protons away from an intermediate's centre or within the reactants' and products' complexes, and a metal's uptake of water are all taken to be fast.", "barriers_and_rates": "The barrier is the largest rise in free energy along the path, from the separate reactants, their complex, or any intermediate that is reached before that rise's top. B3LYP-D4, with estimated thermal terms, judges which minima off the path are so reached. But where such a minimum seemed deep enough to raise the barrier, and its way in lay within about 30 kJ/mol of that top, ωB97M-V at 25 °C settles it for all methods. Every method's barrier is along the path that is lowest by ωB97M-V, which needn't be its own lowest. Rates are Eyring's, with no tunnelling or recrossing. The continuum is that of pure water at 25 °C at every temperature, which is a rough stand-in for a hot or concentrated bath, and its own entropy is counted in the energy. Bringing molecules together costs a gas's entropy here, so a barrier from the separate reactants probably grows too fast with temperature, by roughly 15 kJ/mol in 100 K, and these rates give no reliable activation energy."}, "known_errors": "These calculations missed their check against measurements, in every method. On 31 measured rates of molecules in water, ωB97M-V's barriers are 13 kJ/mol (17%) off on average, which is over a hundredfold in rate. It orders 49 of 53 clearly different pairs of molecules' rates rightly, but its differences are about as far off as the measured ones are large. Against 19 etch rates of Si, Ge and their compounds, each taken as one site's barrier, it's 27 kJ/mol (30%) off, and orders only 16 of 21 clear pairs rightly, so it doesn't predict selectivities. Its 22 activation energies are 30 kJ/mol (51%) too low on average. No molecule tested an oxidation, fluoride's attack on Si, or any bond of Si or Ge but Si–O, and nothing tested HfO₂, ZrO₂, a low-k film or any III–V compound but AlN. In our own tests, three new searches in place of the one, with an earlier and less thorough way of following them up, moved 102 barriers by 4 kJ/mol (6%) on average, 13 of them by over 10, and by at most 26. Converging and vibrating the structures again in a triple-zeta basis on every atom moved 21 smaller cases' barriers by 1.2 kJ/mol (1.4%) on average, and by at most 4. The forces leave out the grid's response. Adding it, on a finer grid, moved 34 structures' free energies by 0.3 kJ/mol on average (0.4% of a typical barrier), and by at most 3.", "separate_reactants": {"about": "The zero of every level is the cluster alone at 1 mol/L, and the etchant together with its waters at 1 mol/L, each in the continuum.", "cluster": {"centre": "Si2", "centre's_charge": 0.22, "centre's_neighbours": [{"atoms": "Si2–Cl5", "group": "Cl, which leaves", "length_ang": 2.128, "bond_order": 0.82, "charge": -0.38, "hydrogen_bonds_accepted": 0}, {"atoms": "Si2–Si1", "group": "SiH₃", "length_ang": 2.348, "bond_order": 0.97, "charge": 0.42, "angle_from_the_leaving_atom": 107}, {"atoms": "Si2–Si3", "group": "SiH₃", "length_ang": 2.348, "bond_order": 0.97, "charge": 0.41, "angle_from_the_leaving_atom": 106}, {"atoms": "Si2–Si4", "group": "SiH₃", "length_ang": 2.348, "bond_order": 0.97, "charge": 0.42, "angle_from_the_leaving_atom": 107}], "highest_filled_eV": -9.617, "lowest_empty_eV": 0.582}, "etchant_with_its_waters": {"molecules": "HF + H₂O", "highest_filled_eV": -12.33}}, "mechanism": "associative: the centre takes a new group, and the bond breaks afterwards", "lowest_path_found": [{"point": "the reactants' complex", "molecules": "Si₄H₉Cl + HF + H₂O", "free_energy_at_25_C_kJ_per_mol": {"ωB97M-V": 30.4, "PBE0-D3(BJ)": 33.1, "r²SCAN-D4": 32.5, "LC-ωPBE-D3(BJ)": 32.1, "CCSD(T)": 33.8, "ωB97M-V in C-PCM": 32.7}, "energy_without_thermal_terms_by_ωB97M-V_kJ_per_mol": -14.6, "centre": "Si2", "centre's_charge": 0.23, "centre's_neighbours": [{"atoms": "Si2–Cl5", "group": "Cl, which leaves", "length_ang": 2.145, "bond_order": 0.79, "charge": -0.4, "hydrogen_bonds_accepted": 0}, {"atoms": "Si2–Si1", "group": "SiH₃", "length_ang": 2.353, "bond_order": 0.97, "charge": 0.42, "angle_from_the_leaving_atom": 105}, {"atoms": "Si2–Si3", "group": "SiH₃", "length_ang": 2.349, "bond_order": 0.97, "charge": 0.42, "angle_from_the_leaving_atom": 103}, {"atoms": "Si2–Si4", "group": "SiH₃", "length_ang": 2.348, "bond_order": 0.97, "charge": 0.42, "angle_from_the_leaving_atom": 103}]}, {"point": "saddle 1", "what": "Between the two ends of its descents, Si2–F6 forms and H17 moves from F6 to O7.", "unstable_mode_per_cm": "202i", "that_mode_mostly_changes": ["Si2–F6", "F6–H17", "O7–H17"], "free_energy_at_25_C_kJ_per_mol": {"ωB97M-V": 41.8, "PBE0-D3(BJ)": 48.6, "r²SCAN-D4": 42.0, "LC-ωPBE-D3(BJ)": 48.0, "CCSD(T)": 57.4, "ωB97M-V in C-PCM": 54.5}, "energy_without_thermal_terms_by_ωB97M-V_kJ_per_mol": -5.9, "note": "By ωB97M-V, with the thermal terms, it lies under a neighbouring minimum, and so is no barrier from that side.", "centre": "Si2", "centre's_charge": 0.32, "centre's_neighbours": [{"atoms": "Si2–Cl5", "group": "Cl, which leaves", "length_ang": 2.337, "bond_order": 0.53, "charge": -0.55, "hydrogen_bonds_accepted": 0}, {"atoms": "Si2–Si1", "group": "SiH₃", "length_ang": 2.34, "bond_order": 0.98, "charge": 0.42, "angle_from_the_leaving_atom": 90}, {"atoms": "Si2–Si3", "group": "SiH₃", "length_ang": 2.339, "bond_order": 0.98, "charge": 0.43, "angle_from_the_leaving_atom": 90}, {"atoms": "Si2–Si4", "group": "SiH₃", "length_ang": 2.34, "bond_order": 0.98, "charge": 0.42, "angle_from_the_leaving_atom": 90}, {"atoms": "Si2–F6", "group": "F", "length_ang": 2.06, "bond_order": 0.24, "charge": -0.57, "hydrogen_bonds_accepted": 1, "angle_from_the_leaving_atom": 179}], "other_changing_bonds": [{"atoms": "F6–H17", "length_ang": 1.208, "bond_order": 0.34}, {"atoms": "O7–H17", "length_ang": 1.145, "bond_order": 0.47}]}, {"point": "intermediate 1", "what": "an adduct", "molecules": "Si₄H₉ClF⁻ + H₃O⁺", "free_energy_at_25_C_kJ_per_mol": {"ωB97M-V": 42.2, "PBE0-D3(BJ)": 52.4, "r²SCAN-D4": 45.6, "LC-ωPBE-D3(BJ)": 51.8, "CCSD(T)": 57.1, "ωB97M-V in C-PCM": 58.4}, "energy_without_thermal_terms_by_ωB97M-V_kJ_per_mol": -10.8, "centre": "Si2", "centre's_charge": 0.4, "centre's_neighbours": [{"atoms": "Si2–Cl5", "group": "Cl, which leaves", "length_ang": 2.531, "bond_order": 0.36, "charge": -0.64, "hydrogen_bonds_accepted": 0}, {"atoms": "Si2–Si1", "group": "SiH₃", "length_ang": 2.337, "bond_order": 0.98, "charge": 0.42, "angle_from_the_leaving_atom": 84}, {"atoms": "Si2–Si3", "group": "SiH₃", "length_ang": 2.339, "bond_order": 0.98, "charge": 0.41, "angle_from_the_leaving_atom": 84}, {"atoms": "Si2–Si4", "group": "SiH₃", "length_ang": 2.339, "bond_order": 0.98, "charge": 0.41, "angle_from_the_leaving_atom": 84}, {"atoms": "Si2–F6", "group": "F", "length_ang": 1.829, "bond_order": 0.37, "charge": -0.58, "hydrogen_bonds_accepted": 1, "angle_from_the_leaving_atom": 179}], "imaginary_modes_counted_as_real_per_cm": ["49i"]}, {"point": "held point 1", "what": "No clearly lower saddle was found for this part, in which Si2–Cl5 breaks. So B3LYP-D4 held that bond at a series of lengths, and relaxed each structure from its neighbour, starting from an arrangement that the learned potential had searched for. This is that scan's highest point.", "scan's_lengths_ang": [2.56, 2.58, 2.73, 2.89], "scan's_B3LYP-D4_energies_above_a_minimum_with_the_bond_whole_kJ_per_mol": [0.6, -1.2, -9.1, -13.4], "free_energy_at_25_C_kJ_per_mol": {"ωB97M-V": 41.8, "PBE0-D3(BJ)": 49.5, "r²SCAN-D4": 44.2, "LC-ωPBE-D3(BJ)": 49.1, "CCSD(T)": 55.4, "ωB97M-V in C-PCM": 61.8}, "energy_without_thermal_terms_by_ωB97M-V_kJ_per_mol": -16.2, "note": "By ωB97M-V, with the thermal terms, it lies under a neighbouring minimum, and so is no barrier from that side.", "centre": "Si2", "centre's_charge": 0.48, "centre's_neighbours": [{"atoms": "Si2–Cl5", "group": "Cl, which leaves", "length_ang": 2.556, "bond_order": 0.28, "charge": -0.55, "hydrogen_bonds_accepted": 1}, {"atoms": "Si2–Si1", "group": "SiH₃", "length_ang": 2.346, "bond_order": 0.97, "charge": 0.39, "angle_from_the_leaving_atom": 82}, {"atoms": "Si2–Si3", "group": "SiH₃", "length_ang": 2.348, "bond_order": 0.97, "charge": 0.39, "angle_from_the_leaving_atom": 81}, {"atoms": "Si2–Si4", "group": "SiH₃", "length_ang": 2.346, "bond_order": 0.97, "charge": 0.39, "angle_from_the_leaving_atom": 82}, {"atoms": "Si2–F6", "group": "F", "length_ang": 1.72, "bond_order": 0.46, "charge": -0.66, "hydrogen_bonds_accepted": 0, "angle_from_the_leaving_atom": 180}]}, {"point": "the products' complex", "molecules": "Si₄H₉F + Cl⁻ + H₃O⁺", "free_energy_at_25_C_kJ_per_mol": {"ωB97M-V": 24.9, "PBE0-D3(BJ)": 33.0, "r²SCAN-D4": 24.4, "LC-ωPBE-D3(BJ)": 32.8, "CCSD(T)": 36.4, "ωB97M-V in C-PCM": 39.2}, "energy_without_thermal_terms_by_ωB97M-V_kJ_per_mol": -26.5, "centre": "Si2", "centre's_charge": 0.52, "centre's_neighbours": [{"atoms": "Si2–Cl5", "group": "Cl, which leaves", "length_ang": 3.072, "bond_order": 0.11, "charge": -0.61, "hydrogen_bonds_accepted": 1}, {"atoms": "Si2–Si1", "group": "SiH₃", "length_ang": 2.353, "bond_order": 0.97, "charge": 0.39}, {"atoms": "Si2–Si3", "group": "SiH₃", "length_ang": 2.352, "bond_order": 0.97, "charge": 0.39}, {"atoms": "Si2–Si4", "group": "SiH₃", "length_ang": 2.353, "bond_order": 0.97, "charge": 0.39}, {"atoms": "Si2–F6", "group": "F", "length_ang": 1.676, "bond_order": 0.54, "charge": -0.62, "hydrogen_bonds_accepted": 0}], "imaginary_modes_counted_as_real_per_cm": ["91i"]}], "barrier": {"at_25_C_kJ_per_mol": {"ωB97M-V": 42.2, "PBE0-D3(BJ)": 52.4, "r²SCAN-D4": 45.6, "LC-ωPBE-D3(BJ)": 51.8, "CCSD(T)": 57.4, "ωB97M-V in C-PCM": 61.8}, "range_over_the_methods_kJ_per_mol": 19.6, "that_range_as_percent_of_ωB97M-V's_barrier": 46, "by_ωB97M-V_it_runs": "from the separate reactants to intermediate 1", "its_parts_by_ωB97M-V_kJ_per_mol": {"energy_in_a_vacuum": 91.5, "the_continuum": -102.3, "zero_point_energy": 10.6, "thermal_enthalpy": 1.4, "minus_T_times_entropy": 41.0}, "the_same_rise_by_the_structures'_B3LYP-D4_kJ_per_mol": 59.9}, "rates": [{"celsius": 25, "barrier_by_ωB97M-V_kJ_per_mol": 42.2, "log10_of_the_rate_per_second_with_1_mol_per_L_of_etchant": {"ωB97M-V": 5.4, "PBE0-D3(BJ)": 3.6, "r²SCAN-D4": 4.8, "LC-ωPBE-D3(BJ)": 3.7, "CCSD(T)": 2.7, "ωB97M-V in C-PCM": 2.0}, "log10_of_the_dilute_rate_constant_from_the_separate_reactants_by_ωB97M-V_L_per_mol_s": 5.4}, {"celsius": 80, "barrier_by_ωB97M-V_kJ_per_mol": 50.6, "log10_of_the_rate_per_second_with_1_mol_per_L_of_etchant": {"ωB97M-V": 5.4, "PBE0-D3(BJ)": 4.0, "r²SCAN-D4": 5.0, "LC-ωPBE-D3(BJ)": 4.0, "CCSD(T)": 3.1, "ωB97M-V in C-PCM": 2.4}}], "net_reaction": {"about": "That bond's reaction with the neutral reagent, between separate molecules in the continuum with no explicit water, each at 1 mol/L but for water, which is pure. Against eight measured equilibria, ωB97M-V's net reactions are 28 kJ/mol (109%) too favourable for the four in which HF replaces a borate's OH, and 6 (47%) off on average for the rest. Against the NBS tables (Wagman et al., J. Phys. Chem. Ref. Data 11, Suppl. 2, 1982), ωB97M-V in SMD hydrates a lone HF 14 kJ/mol (43%) too weakly, and a water 4 kJ/mol (16%) too strongly, which by itself makes the side with HF too high.", "smiles": "F + [SiH3][Si]([SiH3])([SiH3])Cl >> Cl + F[Si]([SiH3])([SiH3])[SiH3]", "free_energy_at_25_C_kJ_per_mol": {"ωB97M-V": -9.4, "PBE0-D3(BJ)": -1.6, "r²SCAN-D4": -11.5, "LC-ωPBE-D3(BJ)": -6.6, "CCSD(T)": -6.7, "ωB97M-V in C-PCM": -12.8}, "energy_without_thermal_terms_by_ωB97M-V_kJ_per_mol": -3.2}, "other_saddles_or_held_points": {"about": "These are the structures' own B3LYP-D4 energies, with no thermal terms, above the reactants' complex. None is on the paths above.", "list": [{"between": ["the reactants' complex", "the products' complex"], "is_a_saddle": true, "energy_kJ_per_mol": 88.6, "changing_bonds_ang": ["Si–Cl 2.35", "Si–F 1.82", "F–H 1.41", "O–H 1.04"]}]}, "starts_in_the_search": 13064, "series": ["Si–Cl, with H or SiH₃ on the centre, in which what changes is the number of SiH₃ groups on the centre", "Si(SiH₃)₃–Cl with each etchant"], "structures_ang": {"the separate cluster": ["Si 0.657 1.879 1.065", "Si -0.379 0.236 -0.254", "Si 1.070 -0.647 -1.876", "Si -1.388 -1.443 1.040", "Cl -1.948 1.209 -1.313", "H -0.328 2.460 2.014", "H 1.196 2.957 0.197", "H 1.770 1.257 1.828", "H 1.616 0.451 -2.715", "H 2.188 -1.349 -1.195", "H 0.336 -1.608 -2.739", "H -2.103 -2.399 0.157", "H -0.334 -2.166 1.799", "H -2.352 -0.836 1.992"], "the reactants' complex": ["Si 1.026 -1.956 0.324", "Si 1.068 0.206 -0.606", "Si -0.689 0.674 -2.095", "Si 1.478 1.906 0.960", "Cl 2.807 0.254 -1.862", "F -3.125 -1.855 0.193", "O -1.517 -0.206 1.145", "H 2.310 -2.637 0.014", "H -0.087 -2.751 -0.251", "H 0.867 -1.889 1.799", "H -1.922 1.082 -1.376", "H -0.263 1.779 -2.993", "H -0.978 -0.529 -2.918", "H 2.690 1.558 1.747", "H 0.330 2.081 1.884", "H 1.725 3.183 0.241", "H -1.324 -0.381 2.081", "H -1.899 0.687 1.131", "H -2.497 -1.206 0.580"], "saddle 1": ["Si 1.317 -1.829 0.012", "Si 0.419 0.246 -0.593", "Si 1.724 2.181 -0.455", "Si -1.811 0.371 -1.292", "Cl 1.112 -0.079 -2.801", "F -0.167 0.574 1.355", "O -1.642 -0.823 2.542", "H 2.781 -1.831 -0.247", "H 1.095 -2.165 1.445", "H 0.697 -2.897 -0.816", "H 1.643 2.860 0.866", "H 1.287 3.142 -1.502", "H 3.146 1.830 -0.713", "H -1.979 1.527 -2.212", "H -2.767 0.529 -0.162", "H -2.169 -0.868 -2.032", "H -0.925 -0.150 1.955", "H -2.487 -0.893 2.059", "H -1.273 -1.725 2.590"], "intermediate 1": ["Si 1.084 -2.607 -0.258", "Si 0.188 -0.450 -0.357", "Si -2.076 -0.163 -0.868", "Si 1.623 1.369 -0.677", "Cl 0.443 -0.749 -2.858", "F 0.008 -0.250 1.452", "O -0.798 1.738 2.630", "H 1.214 -3.092 1.146", "H 0.215 -3.566 -0.988", "H 2.438 -2.634 -0.871", "H -2.262 0.985 -1.793", "H -2.885 0.111 0.356", "H -2.632 -1.383 -1.511", "H 1.024 2.347 -1.623", "H 2.931 0.922 -1.223", "H 1.890 2.090 0.603", "H -0.236 2.501 2.387", "H -1.709 1.939 2.333", "H -0.457 0.893 2.119"], "held point 1": ["Si 0.667 -1.972 0.673", "Si -0.492 0.041 1.001", "Si -2.832 -0.031 0.824", "Si 0.565 2.070 0.480", "Cl -0.693 -0.080 -1.545", "F -0.371 0.127 2.714", "O 2.014 -0.081 -2.621", "H 1.169 -2.526 1.964", "H -0.214 -3.000 0.058", "H 1.845 -1.788 -0.217", "H -3.353 1.124 0.044", "H -3.473 0.012 2.170", "H -3.285 -1.279 0.152", "H -0.366 2.990 -0.226", "H 1.751 1.862 -0.395", "H 1.040 2.768 1.710", "H 1.053 -0.080 -2.215", "H 2.487 0.711 -2.290", "H 2.489 -0.868 -2.281"], "the products' complex": ["Si -1.877 0.965 -2.005", "Si 0.218 0.153 -1.306", "Si 0.192 -2.083 -0.577", "Si 1.397 1.645 0.080", "Cl -1.469 0.225 1.261", "F 1.124 0.107 -2.714", "O 0.335 -0.667 3.257", "H -2.222 2.244 -1.333", "H -2.962 -0.018 -1.757", "H -1.826 1.224 -3.473", "H -1.183 -2.643 -0.568", "H 0.785 -2.238 0.776", "H 1.009 -2.904 -1.519", "H 0.583 2.842 0.414", "H 1.846 1.003 1.342", "H 2.616 2.112 -0.642", "H -0.338 -0.328 2.480", "H 0.657 -1.560 3.018", "H 1.116 -0.078 3.267"]}, "run_times": ["search by a learned potential (OrbMol-v2) plus a model of solvation, 5 runs (5 to 19 atoms): 19 to 798 s each on 16 vCPUs (AMD EPYC, Intel Xeon).", "convergence of saddles, with the descents to their ends, by B3LYP-D4 in C-PCM water, in PySCF, 3 runs (19 atoms): 471 to 950 s each on 8 vCPUs (AMD EPYC, Intel Xeon).", "relaxation of the lowest candidates by B3LYP-D4 in C-PCM water, in PySCF, 5 runs (19 atoms): 55 to 478 s each on 8 vCPUs (AMD EPYC, Intel Xeon).", "vibrations by B3LYP-D4 in C-PCM water, in PySCF, 8 runs (14 to 19 atoms): 146 to 383 s each on 16 vCPUs (AMD EPYC, Intel Xeon).", "def2-TZVPD single points in PySCF, in four functionals in SMD water, and in ωB97M-V also in C-PCM and a vacuum, 13 runs (2 to 19 atoms): 9 to 375 s each on 4 vCPUs (AMD EPYC, Intel Xeon).", "relaxed scan of a bond by B3LYP-D4 in C-PCM water, in PySCF (19 atoms): 100 s on 8 vCPUs (AMD EPYC).", "relaxation of the lowest candidates by B3LYP-D4 in C-PCM water, in PySCF, 5 runs (2 to 14 atoms): 12 to 28 s each on 4 vCPUs (AMD EPYC).", "search by a learned potential (OrbMol-v2) plus a model of solvation, 3 runs (2 to 5 atoms): 9 to 243 s each on 4 vCPUs (AMD EPYC).", "vibrations by B3LYP-D4 in C-PCM water, in PySCF, 3 runs (2 to 5 atoms): 7 to 16 s each on 4 vCPUs (AMD EPYC)."]}